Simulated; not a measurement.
{"property": "core-level binding energies and their shifts (XPS)", "surface": "amorphous Al₂O₃ with 7.2 F per nm²", "species": "ClF3 (chlorine trifluoride), adsorbed whole. 1 of its F is bonded to 1 Al of the surface. Within the slab 1 Al–F bond opened.", "structure_from": "r²SCAN+rVV10 in our DFT code relaxed it, after a search with a learned potential. It's the lowest structure found in which the adsorbate stays whole, and its reactions, which may lead lower, weren't searched for. In that functional it lies at -1.50 eV from the clean slab and the free adsorbate.", "series": ["Core levels after adsorption of fluorinating gases on amorphous Al₂O₃ with 7.2 F per nm², changing the gas", "Core levels after adsorption of the compounds MF3 on amorphous Al₂O₃ with 7.2 F per nm², changing the central atom M"], "slab": "The slab was cut from a glass that the learned potential PET-MAD-S 1.6 quenched from the melt, and that r²SCAN+rVV10 relaxed to zero stress. Its lower part is held, and carries three split water molecules. That potential placed the water, and annealed the slab, and r²SCAN+rVV10 then chose among several forms. The top's F atoms took the places of the hydroxyls from four split water molecules. Here its cell has 36 Al, 53 O, 11 F, 6 H and Cl in all, on 1.11 nm², which makes 0.90 of the added species per nm². This is one patch of 1.1 nm² of one glass, whose sites differ from each other and from other patches'. The clean face is metastable, as a rearranged form of a slab of 103 atoms lies about 1.2 eV lower in r²SCAN+rVV10.", "definition": "A binding energy is the energy that takes one electron out of that atom's core shell, with the other electrons relaxed and the nuclei held, as in the main line of an X-ray photoelectron spectrum (XPS). It counts from the clean face's vacuum level, with the substrate's own lines held where they are on the clean face, as spectra are aligned in practice. A measured spectrum counts from the sample's Fermi level, and so lies several eV lower, so it's the distances between the lines here, the substrate's included, that compare with one. A shift is this line less the other, so that a positive one is a higher binding energy. Its initial-state part is the change in the depth of the shell's Kohn–Sham level without a hole, and its final-state part is the rest, which is negative where the hole is better screened. Satellites, multiplets and vibrations are left out.", "method": "Plane-wave PAW DFT in VASP 6.6.1, in r²SCAN, HSE06 and PBEsol, all on that one structure, with a cutoff of 450 eV, real-space projectors, Gaussian smearing of 0.05 eV, the Γ point, and the Coulomb kernel cut off across the vacuum. The PAW files are Al_GW, O, F, H and Cl_GW. Each energy is the difference of two self-consistent total energies, with and without the hole (ΔSCF). The hole is spherical and has no spin, and the rest of the core is frozen. The runs have no spin. The electron leaves the slab. Our own classical correction turns the thin slab, with a hole in every cell, into a thick solid with one hole. It treats the hole as a charge in a layered dielectric (after Komsa and Pasquarello, Phys. Rev. Lett. 110, 095505, 2013), whose permittivity is the slab's own answer to a field in r²SCAN. With a hole the bands' fillings are held, with few or no empty bands, so VASP's warnings of too few bands and of their order are expected. The energy is minimised until a step gains under 3 meV, or for at most 16 steps (twice, if those still gain over 30), in PBEsol from the ground state's orbitals, and then in each other functional from the last one's. That aims at the state which grows out of the ground state, though where the hole pulls an empty level down, electrons can drift into it. Charges are Bader's, from critic2, and count the hole's own. They're only a rough guide to a shift, since a hole makes its atom's basin swell, and the border between two atoms of one element moves easily. So a species' gain of Bader electrons overstates what the hole draws from the slab, most of all where its atom is bonded to the surface. A bond here is a distance within about 0.4 Å of the sum of two covalent radii.", "scale": "The calculation gives only differences, so each functional is made to match one measured line of each element, which no shift depends on: F 1s at 694.31 eV in HF gas (as given by Beach, 1985); Cl 2p3/2 at 207.39 eV in HCl gas (as given by Beach, 1985); Al 2p3/2 at 72.7 eV from the Fermi level in aluminium (as given by Preobrajenski et al., 2021), with HSE06 made to match r²SCAN on AlCl3 gas instead; O 1s at 539.9 eV in H2O gas (as given by Ozaki et al., 2016). ", "known_errors": "Our lab check was on OH, water and small molecules on oxides, half of them on TiO₂. r²SCAN missed 14 measured shifts between two lines of one element in one sample by 0.30 eV on average, or 11% of their mean size (HSE06 by 0.31 eV and PBEsol by 0.29 eV), and by 1.1 at most, and had the right sign in 14 of the 14 of 0.2 eV or more. It missed 4 distances between lines of unlike elements by 0.34 eV on average, or 0.16% (HSE06 by 0.26 eV and PBEsol by 0.53 eV), and by 0.5 at most. That met our own marks. It had no case like this one, with such a species on this sort of substrate, so these values' errors may be larger. The scale of Al is set in a metallic crystal, and carries over to other materials less well. On such scales r²SCAN's binding energies of gases were off from measurements by -0.1 to +0.1 eV for Sn, -1.2 to -0.3 eV for Ti, -1.1 to -0.3 eV for Cr, +0.3 to +0.4 eV for Fe and +0.2 to +0.9 eV for Co (at most 0.3%), and no other element was tested. A distance between such a line and another element's has that error too, and shifts between like compounds should be surer. On the molecules by which we chose the PAW files, r²SCAN's shifts differed on average from those of all-electron PySCF, whose whole core relaxes, by 0.03 eV for F (3%; 8 molecules; 0.01 eV in the final-state part alone), 0.09 eV for Cl (3%; 7 molecules; 0.03 eV in the final-state part alone), 0.15 eV for Al (6%; 6 molecules; 0.09 eV in the final-state part alone) and 0.03 eV for O (2%; 8 molecules; 0.05 eV in the final-state part alone). In tests on a few insulators and semiconductors, a line moved by 0.03 eV on average and 0.16 at most with the holes twice as far apart, at the same coverage (21 holes, in PBEsol); by 0.03 eV on average and 0.10 at most with a thicker slab (9 holes, in PBEsol); by 0.01 eV on average and 0.08 at most with a finer k-mesh (15 holes, in PBEsol); by 0.03 eV on average and 0.13 at most with a cutoff of 600 eV and exact projectors (9 holes, in r²SCAN). Between our thin slabs of one compound, the distance of the substrate's own lines from each other varies by up to about 0.4 eV (0.7 in SrTiO₃). No shift of a surface species from a free molecule was checked against measurements, and such a one also has the error of the face's vacuum level. The lines are for this coverage, and include the field of the species in the other cells. In three PBEsol tests outside metals, a quarter of the coverage moved a line by 0.14 to 0.37 eV, or 14 to 27% of the species' change to the vacuum level. A line also depends on its structure: bonds 0.02 Å shorter moved one molecule's Hf 4f by 0.22 eV.", "doubts_on_the_structure": ["It counts as whole, but has 1 Cl–F bond stretched by over 18%, and so has gone part of the way to a reaction."], "substrate": {"about": "Its own lines are of a hole on one atom near the clean slab's middle, which is only 5 Å under its outermost atoms, moved by their initial-state shifts to the mean of that element's atoms there.", "binding_energy_eV": {"Al 2p3/2": {"r²SCAN": 81.18, "HSE06": 81.2, "PBEsol": 80.92}, "O 1s": {"r²SCAN": 537.72, "HSE06": 537.72, "PBEsol": 537.74}}, "standard_deviation_of_those_atoms'_levels_in_r²SCAN_eV": {"Al": 0.41, "O": 0.36}, "electronic_permittivity_in_the_slab's_middle_in_r²SCAN": 2.7, "change_of_the_vacuum_level_from_the_clean_face's_in_r²SCAN_eV": -0.44}, "lines": [{"line": "F 1s", "atom": "F1", "which_is": "F in ClF3, bonded to Al of the surface", "atoms_like_it_with_itself": 1, "bond_lengths_ang": {"surface Al": [1.78]}, "height_over_the_clean_face's_outermost_heavy_atom_ang": 0.1, "binding_energy_eV": {"r²SCAN": 691.96, "HSE06": 691.88, "PBEsol": 691.96}, "shifts": [{"from": "free ClF3's F bonded to Cl (the one at 692.36 eV in r²SCAN, 1.71 Å from its heavy neighbour)", "eV": {"r²SCAN": -0.4, "HSE06": -0.36, "PBEsol": -0.49}, "initial-state_part_in_r²SCAN_eV": 0.36, "final-state_part_in_r²SCAN_eV": -0.76}], "in_r²SCAN": {"bader_charge_without_and_with_the_hole_e": [-0.71, 0.0], "species'_gain_of_bader_electrons_with_the_hole": 0.17, "correction_for_the_hole's_images_already_included_eV": 2.98}}, {"line": "Cl 2p3/2", "atom": "Cl2", "which_is": "Cl in ClF3 (which has no bond to the surface), bonded to 2 F", "atoms_like_it_with_itself": 1, "bond_lengths_ang": {"F": [1.61, 1.62]}, "height_over_the_clean_face's_outermost_heavy_atom_ang": 0.7, "binding_energy_eV": {"r²SCAN": null, "HSE06": null, "PBEsol": null}}, {"line": "F 1s", "atom": "F3", "which_is": "F in ClF3 (which has no bond to the surface), bonded to Cl", "atoms_like_it_with_itself": 2, "bond_lengths_ang": {"Cl": [1.62]}, "height_over_the_clean_face's_outermost_heavy_atom_ang": 1.2, "rerun": "So r²SCAN and HSE06 were run again from r²SCAN's own ground state, which stops sooner, with less of that transfer, and those are the values here. Where a transfer is real, the first value may be the better one. PBEsol's correction for the images takes the new dipole too. At first r²SCAN gave 693.48 eV.", "doubt": "Its energy was slow to settle, probably as electrons drifted into a level that the hole pulls down. So every functional's value may include some or all of that transfer, and a measured line may be split, or lie higher. ", "binding_energy_eV": {"r²SCAN": 694.02, "HSE06": 694.15, "PBEsol": 693.81}, "shifts": [{"from": "free ClF3's F bonded to Cl (the mean of 2 such atoms, at 693.56 eV in r²SCAN, which lie from 692.35 to 694.77)", "eV": {"HSE06": 0.6, "PBEsol": 0.27}, "initial-state_part_in_r²SCAN_eV": 1.8, "final-state_part_in_r²SCAN_eV": -1.35}], "in_r²SCAN": {"bader_charge_without_and_with_the_hole_e": [-0.38, 0.14], "species'_gain_of_bader_electrons_with_the_hole": 0.31, "range_of_the_like_atoms'_initial-state_shifts_from_this_one_eV": [0.0, 0.29], "correction_for_the_hole's_images_already_included_eV": 3.03}}, {"line": "Al 2p3/2", "atom": "Al4", "which_is": "surface Al bonded to F and 4 O, and to F of the species", "atoms_like_it_with_itself": 1, "bond_lengths_ang": {"F": [1.81], "O": [1.85, 1.89, 1.94, 2.26], "species F": [1.78]}, "height_over_the_clean_face's_outermost_heavy_atom_ang": -1.6, "binding_energy_eV": {"r²SCAN": 81.8, "HSE06": 81.79, "PBEsol": 81.49}, "shifts": [{"from": "the substrate's own line", "eV": {"r²SCAN": 0.62, "HSE06": 0.59, "PBEsol": 0.57}, "initial-state_part_in_r²SCAN_eV": 0.38, "final-state_part_in_r²SCAN_eV": 0.24}], "in_r²SCAN": {"bader_charge_without_and_with_the_hole_e": [2.53, 3.0], "correction_for_the_hole's_images_already_included_eV": 2.73}}, {"line": "F 1s", "atom": "F5", "which_is": "surface F bonded to Al", "atoms_like_it_with_itself": 1, "bond_lengths_ang": {"Al": [1.72]}, "height_over_the_clean_face's_outermost_heavy_atom_ang": 0.4, "binding_energy_eV": {"r²SCAN": 692.18, "HSE06": 692.13, "PBEsol": 692.15}, "in_r²SCAN": {"bader_charge_without_and_with_the_hole_e": [-0.76, -0.01], "correction_for_the_hole's_images_already_included_eV": 2.99}}, {"line": "Al 2p3/2", "atom": "Al6", "which_is": "surface Al bonded to F and 3 O", "atoms_like_it_with_itself": 1, "bond_lengths_ang": {"F": [1.65], "O": [1.77, 1.84, 1.85]}, "height_over_the_clean_face's_outermost_heavy_atom_ang": -1.6, "binding_energy_eV": {"r²SCAN": 81.07, "HSE06": 81.1, "PBEsol": 80.82}, "shifts": [{"from": "the substrate's own line", "eV": {"r²SCAN": -0.11, "HSE06": -0.1, "PBEsol": -0.1}, "initial-state_part_in_r²SCAN_eV": -0.54, "final-state_part_in_r²SCAN_eV": 0.43}], "in_r²SCAN": {"bader_charge_without_and_with_the_hole_e": [2.49, 2.96], "correction_for_the_hole's_images_already_included_eV": 2.72}}], "agreement_of_the_functionals": {"shifts_whose_sign_they_agree_on": 3, "shifts_whose_sign_they_disagree_on": 0, "other_shifts_within_0.1_eV_of_zero_in_one_or_more": 1, "their_mean_span": "0.13 eV, or 33% of the shifts' mean size"}, "clean_face's_top_atoms'_binding_energies_in_r²SCAN_eV": ["F bonded to 2 Al, 0.0 Å deep: 692.31", "F bonded to 2 Al, 1.3 Å deep: 693.33", "Al bonded to 2 F and 2 O, 1.0 Å deep: 81.18", "Al bonded to 2 F and 2 O, 2.4 Å deep: 81.94", "F bonded to Al, 0.5 Å deep: 690.53", "F bonded to Al, 1.5 Å deep: 691.86", "Al bonded to 2 F and 3 O, 1.5 Å deep: 81.08", "Al bonded to F and 4 O, 2.0 Å deep: 82.10", "Al bonded to 4 O and 2 F, 2.7 Å deep: 81.97", "Al bonded to 4 O, 2.9 Å deep: 80.53", "Al bonded to 4 O, 2.7 Å deep: 81.53"], "structure": {"about": "In Å, with z along the outward normal. The atoms with lines are numbered, and the rest of the species and the slab's nearest atoms follow.", "cell_ang": [[10.363, 0.0, 0.0], [-0.074, 10.699, 0.0], [0.0, 0.0, 23.0]], "atoms": ["F1 0.00 0.00 0.00", "Cl2 -0.64 -1.89 0.62", "F3 -1.19 -3.33 1.12", "Al4 0.35 0.17 -1.74", "F5 1.23 -2.99 0.28", "Al6 0.56 5.58 -1.73", "F -2.06 -1.16 0.86", "F 0.82 4.88 -0.26", "Al 2.23 -2.74 -1.10", "O -0.51 6.93 -2.11", "F 1.72 1.30 -1.37", "O -0.67 4.52 -2.59", "O 2.15 6.44 -2.14", "O -1.12 -0.83 -2.22", "O 1.46 -1.35 -1.87", "O -0.80 1.58 -2.39", "O 1.34 0.49 -3.74", "Al -1.62 5.95 -3.29", "Al -2.14 0.48 -2.85", "F 3.81 -2.52 -0.65", "Al 2.67 1.51 -2.88", "Al 2.25 -1.14 -3.54", "Al -0.62 -2.29 -3.03", "O 1.56 3.11 -3.26", "Al -0.23 2.98 -3.29", "O -0.34 5.82 -4.75", "O 0.77 -2.21 -4.13", "O 3.64 -0.01 -2.77", "Al 3.46 6.47 -3.47"]}, "run_times": ["the ground state of a slab in VASP, in PBEsol and then r²SCAN and then HSE06, with its answer to a field (107 atoms): 771 s on 16 vCPUs (AMD EPYC).", "a core hole of a slab in VASP, in PBEsol and then r²SCAN and then HSE06, 6 runs (107 atoms): 445 to 1,029 s each on 16 vCPUs (AMD EPYC, Intel Xeon).", "a core hole of a slab in VASP, in r²SCAN and then HSE06, 2 runs (107 atoms): 865 to 1,665 s each on 16 vCPUs (AMD EPYC, Intel Xeon)."]}